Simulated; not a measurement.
{"formula": "CeCoIn5", "space_group": "P4/mmm", "property": "relaxed structure and ground state", "method": {"name": "PBE0", "program": "dft", "in_general": "The crystal is relaxed with density functional theory in a plane-wave PAW code, using PBE0, a hybrid functional with a quarter of exact exchange, with spin. DFT starts from a learned potential's guess (PET-MAD or PET-OMat) where that lies near the starting structure, and from the starting structure too where the guess goes far. A few collinear magnetic orders are tried wherever a moment survives, and the relaxation keeps the starting symmetry unless such an order lowers it. All this is at 0 K, for perfectly ordered crystals, without zero-point energy, spin–orbit coupling, a Hubbard U or long-range dispersion forces. Here r²SCAN relaxes each crystal first and searches its magnetic orders. PBE0 then relaxes it again on a coarser k-mesh, and its energy is corrected to the usual mesh by the change that r²SCAN shows between the two. In HSE06, where we tested it, that leaves an error of about 2 meV per atom in an insulator, and up to 20 in a metal. Where both functionals give a crystal no moments and a gap of over 0.15 eV, and r²SCAN shows that the coarser mesh displaces its structure, that is corrected in the same way.", "caveats": ["Elemental Ce has several states of the f electrons in PBE0, and we haven't checked that the lowest is found. So a formation energy is less sure than usual.", "In a magnetic alloy or element, PBE0 has several states of the d orbitals, and one of lower symmetry may lie below this one. In our tests in HSE06 one did in four of eight such metals, by 0.04 to 0.21 eV per atom.", "The hcp Co that was compared keeps the crystal's symmetry. In our tests in HSE06, a state of its d orbitals with lower symmetry lay up to 0.11 eV per atom below that, though still above fcc Co."]}, "notes": ["Ce's 4f electrons are in the valence. Functionals often place such levels poorly, and we haven't tested PBE0 on them.", "In a magnetic alloy or element, PBE0 has several states of the d orbitals, and one of lower symmetry may lie below this one. In our tests in HSE06 one did in four of eight such metals, by 0.04 to 0.21 eV per atom.", "PBE0 began from r²SCAN's result, and ran on a coarser k-mesh. Its energy is corrected to the usual mesh by the change that r²SCAN shows between the two, which in a metal leaves it uncertain by 5 to 20 meV per atom.", "The hcp Co that was compared keeps the crystal's symmetry. In our tests in HSE06, a state of its d orbitals with lower symmetry lay up to 0.11 eV per atom below that, though still above fcc Co.", "Elemental Ce has several states of the f electrons in PBE0, and we haven't checked that the lowest is found. So a formation energy is less sure than usual."], "values": {"volume_Å3_per_atom": 23.78, "density_g_per_cm3": 7.71, "formation_energy_eV_per_atom": -0.352, "band_gap_eV": 0.0, "magnetic_order": "antiferromagnetic", "net_spin_moment_μB_per_formula_unit": 0.0, "largest_atomic_spin_moment_μB": 1.91}, "structure": {"cell": {"a": 4.698, "c": 7.542}, "sites": [["Ce", "1a", 0, 0, 0], ["Co", "1b", 0, 0, 0.5], ["In", "1c", 0.5, 0.5, 0], ["In", "4i", 0, 0.5, 0.3048]], "relaxed_in": "PBE0", "starting_structure": "a measured one from the Crystallography Open Database", "before_relaxation": {"space_group": "P4/mmm", "cell": {"a": 4.601, "c": 7.54}, "sites": [["Ce", "1a", 0, 0, 0], ["Co", "1b", 0, 0, 0.5], ["In", "1c", 0.5, 0.5, 0], ["In", "4i", 0, 0.5, 0.3103]]}}, "measured": ["Measured at an unlisted temperature: a = 4.601 Å and c = 7.540 Å (Izvestiya Akademii Nauk SSSR, Metally, page 213, 1989; COD 1524640). The relaxed volume is 4.3% larger. In the measured cell, the relaxed fractional coordinates put every atom within 0.05 Å of its measured place."], "notes_on_the_results": {"notes": ["Relaxed CeCoIn₅: space group P4/mmm, 7 atoms in the primitive cell, 23.78 Å³ per atom, 7.71 g/cm³", "Neighbours: Ce has 12 In (8 at 3.29 and 4 at 3.32 Å). Co has 8 In at 2.77 Å [cube]. In1 has 8 In at 3.29 Å and 4 Ce at 3.32 Å [cuboctahedron]. In2 has 2 Co at 2.77 Å, 7 In (1 at 2.95, 2 at 3.29 and 4 at 3.32 Å) and 2 Ce at 3.29 Å. The shortest Ce–Co distance is 3.77 Å.", "Formation energy: −0.352 eV per atom, from double hcp Ce (space group P6_3/mmc, ferromagnetic in the lowest state that our search found in PBE0; PBE0 puts this form 16 meV per atom lower than fcc Ce), ferromagnetic fcc Co (space group Fm-3m; PBE0 puts this form 130 meV per atom lower than hcp Co) and tetragonal In (space group I4/mmm).", "Magnetism: antiferromagnetic, with no net moment. Co spins are opposed in all of the Co–Co pairs at 4.70 Å and in none at 6.64 Å. Ce spins are opposed in all of the Ce–Ce pairs at 4.70 Å and in none at 6.64 Å. The spins form alternating (110) layers, 3.3 Å apart. The moments within atomic spheres, whose radii are about 0.4 of each atom's shortest bond and so grow with it, are Ce ±1.06, Co ±1.91 μB. This order is the lowest that a search in r²SCAN found from seven collinear starts.", "r²SCAN had relaxed the crystal to 22.99 Å³ per atom.", "Band gap (PBE0): none, so it is a metal."]}, "run_times": {"this_calculation": ["r²SCAN single point, 12 runs: from 9 s (7 atoms, 192 k-points, light settings) to 3.7 min (14 atoms, 96 k-points, spin-polarised, light settings) on 4 vCPUs (AMD EPYC), summing to 17 min.", "r²SCAN single point, 3 runs (14 atoms, spin-polarised): from 37 s (288 k-points) to 78 s (256 k-points) on 16 vCPUs (Intel Xeon), summing to 2.6 min.", "r²SCAN relaxation, 3 runs (spin-polarised): from 62 s (14 atoms, 128 k-points, 5 steps) to 2.6 min (7 atoms, 576 k-points, 4 steps) on 16 vCPUs, summing to 4.7 min.", "PBE0 single point, 4 runs (spin-polarised): from 9.6 min (7 atoms, 108 k-points) to 30 min (14 atoms, 54 k-points) on 16 vCPUs (AMD EPYC), summing to 68 min.", "PBEsol+U single point, 4 runs (spin-polarised): from 4 s (7 atoms, 18 k-points) to 15 s (14 atoms, 8 k-points) on 4 vCPUs (AMD EPYC), summing to 31 s.", "PBEsol+U search for the lowest filling of the orbitals, 2 runs (spin-polarised, light settings): 18 s (7 atoms, 18 k-points) and 50 s (14 atoms, 8 k-points) on 4 vCPUs (Intel Xeon).", "PBE0 single point, with its SCF unconverged (7 atoms, 108 k-points, spin-polarised): 49 s on 16 vCPUs (AMD EPYC).", "PBE0 relaxation, 2 runs (spin-polarised, 5 steps): 15 min (7 atoms, 108 k-points) and 44 min (14 atoms, 54 k-points) on 16 vCPUs (Intel Xeon).", "Together these used 37 vCPU-hours."]}}